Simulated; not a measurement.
{"formula": "TlAgGa2Cl8", "space_group": "R-3", "property": "band gap", "method": {"name": "HSE06, without phonons or spin–orbit coupling, but for the values that name the coupling", "program": "dft"}, "notes": ["The change that spin–orbit coupling makes to the gap is from HSE06 made self-consistent with it.", "In our tests on five halides of Tl or Pb, HSE06's gap with the coupling was 0.4 to 1.0 eV narrower than the measured one.", "Coordinates of k are in the reciprocal axes of the conventional cell."], "values": {"band_gap_eV": 4.85, "gap_type": "indirect", "valence_top_at": "zone-boundary point k = (0, 0.5, 1)", "conduction_bottom_at": "zone-boundary point k = (0, 0, 1.5)", "least_direct_gap_eV": 4.94, "least_direct_gap_at": "zone-boundary point k = (0, 0, 1.5)", "band_gap_with_spin_orbit_eV": 4.71, "least_direct_gap_with_spin_orbit_eV": 4.79}, "structure": {"cell": {"a": 6.299, "c": 26.691}, "sites": [["Tl", "3a", 0, 0, 0], ["Ag", "3b", 0, 0, 0.5], ["Ga", "6c", 0, 0, 0.2517], ["Cl", "6c", 0, 0, 0.3333], ["Cl", "18f", -0.0081, 0.3494, 0.4404]], "relaxed_in": "r²SCAN+rVV10", "starting_structure": "a calculated one from the Alexandria database"}, "ground_state": {"method": "r²SCAN+rVV10", "program": "dft", "energy_above_hull_meV_per_atom": 0, "band_gap_eV": 3.8, "band_gap_with_spin_orbit_eV": 3.65, "magnetic_order": "none"}, "notes_on_the_results": {"on_the_method": {"known_error": "In our tests on ten ionic halides to which it gave 4 to 6 eV, HSE06 was 1.1 to 2.6 eV narrower than the measured band gap."}}, "run_times": {"this_property": ["HSE06 single point with band energies, 2 runs (12 atoms): 13 s (16 k-points, bands at 1 k-point) and 24 s (25 k-points, bands at 4 k-points) on 16 vCPUs (Intel Xeon).", "HSE06+SOC single point with band energies (12 atoms, 16 k-points, bands at 1 k-point): 62 s on 16 vCPUs (Intel Xeon).", "Together these used 26 vCPU-minutes."]}}